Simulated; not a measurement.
{"formula": "CaSiN2", "space_group": "Pbca", "property": "relaxed structure and ground state", "method": {"name": "vdW-DF3-opt2", "program": "VASP 6.6.1", "in_general": "The crystal is relaxed with density functional theory in VASP, a plane-wave PAW code, using vdW-DF3-opt2, a nonlocal van der Waals functional, with spin. DFT starts from a learned potential's guess (PET-MAD or PET-OMat) where that lies near the starting structure, and from the starting structure too where the guess goes far. A few collinear magnetic orders are tried wherever a moment survives, and the relaxation keeps the starting symmetry unless such an order lowers it. All this is at 0 K, for perfectly ordered crystals, without zero-point energy, spin–orbit coupling or a Hubbard U. VASP gives the energies, forces and stresses, and our own optimiser moves the atoms and the cell, with the stress corrected for the finite cutoff."}, "structure": {"cell": {"a": 5.107, "b": 10.168, "c": 14.846}, "sites": [["Ca", "8c", 0.1526, 0.2257, 0.1875], ["Ca", "8c", 0.2408, 0.5093, 0.5651], ["Si", "8c", 0.1819, 0.2297, 0.4372], ["Si", "8c", 0.2268, 0.5168, 0.8119], ["N", "8c", 0.0983, 0.5236, 0.2146], ["N", "8c", 0.1532, 0.723, 0.0362], ["N", "8c", 0.1948, 0.5716, 0.4099], ["N", "8c", 0.2211, 0.1818, 0.837]], "relaxed_in": "vdW-DF3-opt2", "starting_structure": "a measured one from the Crystallography Open Database", "before_relaxation": {"space_group": "Pbca", "cell": {"a": 5.123, "b": 10.207, "c": 14.823}, "sites": [["Ca", "8c", 0.1538, 0.2259, 0.1876], ["Ca", "8c", 0.2414, 0.5097, 0.565], ["Si", "8c", 0.1828, 0.23, 0.4372], ["Si", "8c", 0.2265, 0.5166, 0.8121], ["N", "8c", 0.0949, 0.5226, 0.2155], ["N", "8c", 0.1495, 0.7239, 0.0354], ["N", "8c", 0.1972, 0.5732, 0.409], ["N", "8c", 0.2238, 0.1798, 0.8382]]}}, "values": {"volume_Å3_per_atom": 12.05, "density_g_per_cm3": 3.31, "formation_energy_eV_per_atom": -1.412, "band_gap_eV": 3.5, "least_direct_gap_eV": 3.5, "magnetic_order": "none"}, "measured": ["Measured at 150 K: a = 5.123 Å, b = 10.207 Å and c = 14.823 Å (Gál et al., Inorganic Chemistry, 2004; COD 4311197). The relaxed volume is 0.5% smaller. In the measured cell, the relaxed fractional coordinates put every atom within 0.03 Å of its measured place."], "notes_on_the_results": {"notes": ["Relaxed CaSiN₂: space group Pbca, 64 atoms in the primitive cell, 12.05 Å³ per atom, 3.31 g/cm³", "Neighbours: Ca1 has 8 N (4 at 2.42 to 2.45 and 4 at 2.77 to 3.07 Å), 2 Si at 3.03 and 3.10 Å and 1 Ca at 3.04 Å. Ca2 has 6 N (4 at 2.39 to 2.46 and 2 at 2.79 to 3.02 Å), 1 Si at 2.96 Å and 1 Ca at 3.04 Å [1 more N at 3.28 Å]. Si1 and Si2 have 4 N at 1.74 to 1.77 Å [SiN₄ tetrahedron, angles 103 to 121°]. N1 and N3 have 2 Si at 1.75 to 1.77 Å (125 to 128° apart) and 4 Ca (2 at 2.39 to 2.45 and 2 at 2.77 to 3.07 Å). N2 and N4 have 2 Si at 1.74 to 1.76 Å (130 to 134° apart) and 3 Ca (2 at 2.42 to 2.46 and 1 at 2.79 to 3.07 Å). The shortest Si–Si distance is 3.13 Å.", "Formation energy: −1.412 eV per atom, from fcc Ca (space group Fm-3m), Si (space group Fd-3m) and N₂ molecules.", "Magnetism: no moments survive from a start with parallel spins.", "Band gap (vdW-DF3-opt2): 3.50 eV, direct, at Γ."]}, "run_times": {"this_calculation": ["The learned potential PET-MAD, first guess at the structure, which DFT may not use (64 atoms): 13 s on 4 vCPUs (Intel Xeon).", "VASP, vdW-DF3-opt2 single point, 2 runs (64 atoms): 2.5 min (6 k-points, spin-polarised, light settings) and 12 min (30 k-points) on 32 vCPUs (AMD EPYC).", "The learned potential PET-OMat, finite-difference Hessian to precondition DFT's relaxation (64 atoms): 14 s on 4 vCPUs (AMD EPYC).", "VASP, vdW-DF3-opt2 relaxation (64 atoms, 6 k-points, 3 steps): 9.5 min on 32 vCPUs (AMD EPYC).", "VASP, vdW-DF3-opt2 single point with band energies (64 atoms, 16 k-points, bands at 40 k-points): 19 min on 32 vCPUs (AMD EPYC).", "Together these used 23 vCPU-hours."]}}